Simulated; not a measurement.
{"formula": "ScN", "space_group": "Fm-3m", "property": "band gap under pressure", "method": {"name": "r²SCAN, from cells of slightly less and more volume with the shape and atoms relaxed, at 0 K", "program": "dft", "known_error": "In our tests of r²SCAN on nine mostly stiff crystals without moments, the gap's dE/d ln V was on average 1.0 eV from the measured one and its dE/dP 7 meV per GPa, though a soft crystal's error per GPa can be many times that."}, "caution": "The crystal's structure or ground state is in some doubt; see the notes after the results.", "values": {"gap_slope_with_pressure_meV_per_GPa": -8.5, "gap_slope_with_log_volume_eV": 1.81, "least_direct_gap_slope_with_log_volume_eV": 1.86, "hydrostatic_bulk_modulus_GPa": 213}, "measured": ["Measured: bulk modulus 221 GPa (powder, synchrotron XRD in a diamond anvil cell to 53.9 GPa)."], "structure": {"cell": {"a": 4.498}, "sites": [["Sc", "4a", 0, 0, 0], ["N", "4b", 0.5, 0.5, 0.5]], "relaxed_in": "r²SCAN", "starting_structure": "a measured one from the Crystallography Open Database"}, "ground_state": {"method": "r²SCAN", "program": "dft", "energy_above_hull_meV_per_atom": 0, "band_gap_eV": 0.33, "magnetic_order": "none"}, "notes_on_the_results": {"notes": ["With 1% less and more volume (steps of 0.01 in ln V), and the shape and atoms relaxed, the pressure changes by +2.17 and −2.09 GPa, which is a bulk modulus of 213 GPa.", "The r²SCAN gap changes by −18 meV when squeezed and by +18 meV when stretched, so dE/d ln V is 1.81 eV and dE/dP is −8.5 meV per GPa.", "The least direct gap changes by −19 meV when squeezed and by +18 meV when stretched, so its dE/d ln V is 1.86 eV and its dE/dP is −8.7 meV per GPa.", "The remaining notes are on the crystal's structure and ground state.", "In r²SCAN, a gap as narrow as this crystal's is often half the real one, or less."]}, "run_times": {"this_property": ["r²SCAN relaxation in a fixed cell, 3 runs (2 atoms, 12×12×12 k-mesh, 1 step): 3 s each on 4 vCPUs (AMD EPYC), summing to 9 s.", "r²SCAN single point with band energies, 3 runs (2 atoms, 10×10×10 k-mesh, bands at 47 k-points): 1 s each on 4 vCPUs (AMD EPYC), summing to 3 s.", "Together these used 48 vCPU-seconds."]}}